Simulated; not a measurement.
{"material": "amorphous Tm₀.₈Al₀.₂O₁.₀₉N₀.₂₇ on GaN", "family": "amorphous insulators on GaN and silicon carbide", "design": {"channel": "GaN", "host": "Tm", "guest": "Al", "share": 0.2, "nitrogen": 0.2}, "what": "band alignment of amorphous Tm₀.₈Al₀.₂O₁.₀₉N₀.₂₇ on GaN(0001)", "method": "The line-up is the mean of 10 stacks in r²SCAN, and the insulator's edges are the median of 6 vibrating cells in dielectric-dependent PBE0. All were quenched with the learned potential PET-MAD. The channel's edges are HSE06's, with spin–orbit coupling. The code is our DFT code, but for the channel's lattice and spin–orbit shift and the permittivity, which are VASP's. The interfaces are abrupt, with no interlayer. A stack has a gap if r²SCAN gives it over 0.3 eV at its one k-point. The others are averaged in, and the barriers are unsound if they are the majority. The optical permittivity is from r²SCAN in VASP.", "check_against_measurements": {"summary": "Barriers for holes were compared with 18 photoemission values from three groups, mostly of simple oxides on GaN. A change of insulator within one group's values was 0.63 eV off, against 1.03 eV for predicting no change, but among the metal oxides alone it was hardly better than predicting no change. Barriers for electrons failed the same check (1.6 eV off, no better than no change), and oxynitrides, the interface's own dipole and the other properties are unchecked.", "properties": {"barrier for holes": {"bar": "missed, with an error in a change of 0.63 eV, where 0.5 was allowed and predicting no change gives 1.03", "least_change_taken_as_resolved": "0.65 eV"}}, "failed": {"barrier for electrons": "an error in a change of 1.63 eV, against a bar of 0.50 and 1.60 for predicting no change"}}, "known_limit": "Against 12 measured cases on GaN and SiC, ten of this method's conduction edges were within about 0.8 eV, as often high as low. MgO's was about 3 eV too low, and that of an oxide of Al and Ti 1.5 eV too high. So a change in the barrier for electrons between insulators was no better than predicting none. Where our DFT code holds a lanthanide's 4f shell in the core, it uses pslibrary's PAW files with an added f projector. That projector was set by agreement with VASP, so a repeat in VASP isn't wholly independent.", "caveats": ["The learned potential treated Tm as Lu. DFT has Tm with its 4f shell in the core, so the edges leave out any 4f levels.", "By our own rule, a cell is partly crystallised if its cations' strongest Bragg peak is over half a perfect crystal's. Glassy ones have 0.15 to 0.4 of it, and some lie between.", "The hybrid's gaps of these glasses can miss those of real films by about 2 eV either way. Silica's is 9.9 eV against a measured 8.9 (Afanas'ev and Stesmans, 2000), and MgO's barriers on GaN are 2.3 eV for holes and 0.1 for electrons, against a measured 1.2 and 2.8 (Supardan and colleagues, 2019)."], "percent_of_stacks_with_a_gap": 100.0, "channel_gap_ev": 3.154, "values": {"electron_barrier_ev": 1.401, "hole_barrier_ev": -0.268, "insulator_gap_ev": 4.286, "density_g_cm3": 8.066, "optical_permittivity": 4.035}, "standard_errors_of_sampling": {"electron_barrier_ev": 0.113, "hole_barrier_ev": 0.107, "insulator_gap_ev": 0.077, "density_g_cm3": 0.083, "optical_permittivity": 0.028}, "partly_crystallised_but_counted_with_the_rest": {"stacks": "0 of 10", "cells_of_the_glass": "0 of 6"}, "definitions": "The barrier for holes is the channel's valence edge less the insulator's, and that for electrons is the insulator's conduction edge less the channel's. By our own rule, the glass's valence edge passes over one filled level for every 20 anions, which in oxides usually puts it 0.2 to 0.7 eV under the highest, and with nitrogen can put it further. Its conduction edge passes over up to as many empty levels that are spread over fewer than ten atoms.", "run_times": ["r²SCAN and HSE06 on the channel's crystal in our DFT code (4 atoms): 11 s on 16 vCPUs (Intel Xeon).", "melt, quench and vibrations of the glass with PET-MAD, 6 runs (104 atoms): 1,090 to 2,278 s each on 4 vCPUs (AMD EPYC, Intel Xeon).", "r²SCAN relaxation of the glass in our DFT code, 6 runs (104 atoms): 208 to 635 s each on 16 vCPUs (Intel Xeon).", "levels of the glass in our DFT code, once with HSE06 and twice with dielectric-dependent PBE0, 6 runs (104 atoms): 321 to 782 s each on 16 vCPUs (Intel Xeon).", "melt and quench of the insulator on the channel with PET-MAD, 10 runs (285 atoms): 879 to 3,126 s each on 16 vCPUs (AMD EPYC, Intel Xeon).", "r²SCAN relaxation of the stack in our DFT code, 10 runs (375 atoms): 431 to 1,145 s each on 16 vCPUs (Intel Xeon)."]}